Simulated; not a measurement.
{"series": "Ions by the loss of OH from M(NMe2)2(OH)2, in the gas", "what_changes": "the central atom, M", "about": "These values are gathered from the members' own records, and the series may have further members that aren't given here. A pair of members is compared in the methods that have both. The methods disagree on it if two put it in opposite orders, each by more than any stated margin, and it's otherwise too close to tell if one is within that margin. Signs are counted likewise. A percentage is null where the mean size is within the margin. Agreement between methods doesn't show that they're right.", "quantities": [{"quantity": "the threshold at 0 K of dissociative attachment, with the electron on what is lost, in eV", "methods_and_checks": ["A threshold is the least energy that an electron has to bring for the parts at rest, with no barrier or resonance calculated, and a negative one means that the step gives out energy. Single points in PySCF, in a triple-zeta basis with diffuse functions (quadruple zeta for CCSD(T)), on ωB97X-D3(BJ) structures, with a shared spin–orbit shift and, unless the value is vertical, zero-point energy. A member may never have been made. Each ion has the lowest form that any start reached. Other isomers weren't searched for, and may lie lower. Thresholds of attachment aren't checked against measurements."], "members": [{"member": "e⁻ + Ti(NMe2)2(OH)2 → Ti(NMe2)2(OH) + OH⁻", "ωB97M-V": 2.97, "PBE0-D3(BJ)": 3.09, "r²SCAN-D4": 3.28, "B2GP-PLYP-D3(BJ)": 3.2}, {"member": "e⁻ + Zr(NMe2)2(OH)2 → Zr(NMe2)2(OH) + OH⁻", "ωB97M-V": 3.74, "PBE0-D3(BJ)": 3.66, "r²SCAN-D4": 3.63, "B2GP-PLYP-D3(BJ)": 3.71}, {"member": "e⁻ + Hf(NMe2)2(OH)2 → Hf(NMe2)2(OH) + OH⁻", "ωB97M-V": 4.06, "PBE0-D3(BJ)": 3.95, "r²SCAN-D4": 3.93, "B2GP-PLYP-D3(BJ)": 4.0}], "agreement": {"margin": 0.05, "all methods": {"on_each_member's_sign": {"agree": 3, "disagree": 0}, "on_each_pair's_order": {"agree": 3, "disagree": 0}}, "PBE0-D3(BJ) against ωB97M-V": {"on_each_member's_sign": {"agree": 3, "disagree": 0}, "on_each_pair's_order": {"agree": 3, "disagree": 0}, "mean_difference": -0.0233, "mean_absolute_difference_as_percent_of_the_mean_size": 2.9, "mean_absolute_difference_in_changes_between_members_as_percent_of_their_mean_size": 21.1}, "r²SCAN-D4 against ωB97M-V": {"on_each_member's_sign": {"agree": 3, "disagree": 0}, "on_each_pair's_order": {"agree": 3, "disagree": 0}, "mean_difference": 0.0233, "mean_absolute_difference_as_percent_of_the_mean_size": 5.1, "mean_absolute_difference_in_changes_between_members_as_percent_of_their_mean_size": 40.4}, "B2GP-PLYP-D3(BJ) against ωB97M-V": {"on_each_member's_sign": {"agree": 3, "disagree": 0}, "on_each_pair's_order": {"agree": 3, "disagree": 0}, "mean_difference": 0.0467, "mean_absolute_difference_as_percent_of_the_mean_size": 3.0, "mean_absolute_difference_in_changes_between_members_as_percent_of_their_mean_size": 26.6}}}, {"quantity": "the threshold at 0 K of dissociative ionisation, in eV", "methods_and_checks": ["A threshold is the least energy that an electron has to bring for the parts at rest, with no barrier or resonance calculated, and a negative one means that the step gives out energy. Single points in PySCF, in a triple-zeta basis with diffuse functions (quadruple zeta for CCSD(T)), on ωB97X-D3(BJ) structures, with a shared spin–orbit shift and, unless the value is vertical, zero-point energy. A member may never have been made. Each ion has the lowest form that any start reached. Other isomers weren't searched for, and may lie lower. The check that follows covers only the members that are marked as within it. On 16 measured thresholds of dissociative ionisation (of halomethanes, three hydrides and three carbonyls), ωB97M-V is off by a mean of 0.25 eV (2.1%), which passes the limit of 3% that was set beforehand, as do its trends."], "members": [{"member": "e⁻ + Ti(NMe2)2(OH)2 → Ti(NMe2)2(OH)⁺ + OH + 2 e⁻", "ωB97M-V": 10.83, "PBE0-D3(BJ)": 10.68, "r²SCAN-D4": 10.71, "B2GP-PLYP-D3(BJ)": 10.72}, {"member": "e⁻ + Zr(NMe2)2(OH)2 → Zr(NMe2)2(OH)⁺ + OH + 2 e⁻", "ωB97M-V": 10.93, "PBE0-D3(BJ)": 10.72, "r²SCAN-D4": 10.73, "B2GP-PLYP-D3(BJ)": 10.88}, {"member": "e⁻ + Hf(NMe2)2(OH)2 → Hf(NMe2)2(OH)⁺ + OH + 2 e⁻", "ωB97M-V": 11.31, "PBE0-D3(BJ)": 11.1, "r²SCAN-D4": 11.14, "B2GP-PLYP-D3(BJ)": 11.26}], "agreement": {"margin": 0.05, "all methods": {"on_each_member's_sign": {"agree": 3, "disagree": 0}, "on_each_pair's_order": {"agree": 2, "disagree": 0, "too_close_to_tell": 1}}, "PBE0-D3(BJ) against ωB97M-V": {"on_each_member's_sign": {"agree": 3, "disagree": 0}, "on_each_pair's_order": {"agree": 2, "disagree": 0, "too_close_to_tell": 1}, "mean_difference": -0.19, "mean_absolute_difference_as_percent_of_the_mean_size": 1.7, "mean_absolute_difference_in_changes_between_members_as_percent_of_their_mean_size": 12.5}, "r²SCAN-D4 against ωB97M-V": {"on_each_member's_sign": {"agree": 3, "disagree": 0}, "on_each_pair's_order": {"agree": 2, "disagree": 0, "too_close_to_tell": 1}, "mean_difference": -0.163, "mean_absolute_difference_as_percent_of_the_mean_size": 1.5, "mean_absolute_difference_in_changes_between_members_as_percent_of_their_mean_size": 16.7}, "B2GP-PLYP-D3(BJ) against ωB97M-V": {"on_each_member's_sign": {"agree": 3, "disagree": 0}, "on_each_pair's_order": {"agree": 3, "disagree": 0}, "mean_difference": -0.07, "mean_absolute_difference_as_percent_of_the_mean_size": 0.6, "mean_absolute_difference_in_changes_between_members_as_percent_of_their_mean_size": 12.5}}}, {"quantity": "the threshold at 0 K of dissociative attachment, with the electron on what remains, in eV", "methods_and_checks": ["A threshold is the least energy that an electron has to bring for the parts at rest, with no barrier or resonance calculated, and a negative one means that the step gives out energy. Single points in PySCF, in a triple-zeta basis with diffuse functions (quadruple zeta for CCSD(T)), on ωB97X-D3(BJ) structures, with a shared spin–orbit shift and, unless the value is vertical, zero-point energy. A member may never have been made. Each ion has the lowest form that any start reached. Other isomers weren't searched for, and may lie lower. Thresholds of attachment aren't checked against measurements."], "members": [{"member": "e⁻ + Ti(NMe2)2(OH)2 → Ti(NMe2)2(OH)⁻ + OH", "note": "The methods disagree on the spin of Ti(NMe2)2(OH)⁻: the triplet is lower in PBE0-D3(BJ) and B2GP-PLYP-D3(BJ), by up to 0.10 eV. The relaxed Ti(NMe2)2(OH)⁻ is taken as the singlet in every method. In ωB97M-V, Ti(NMe2)2(OH)⁻ is a mixture of spins (⟨S²⟩ is 0.16, against 0.00 for a pure singlet), and no energy is corrected for that.", "ωB97M-V": 4.66, "PBE0-D3(BJ)": 4.75, "r²SCAN-D4": 4.91, "B2GP-PLYP-D3(BJ)": 5.1}, {"member": "e⁻ + Zr(NMe2)2(OH)2 → Zr(NMe2)2(OH)⁻ + OH", "ωB97M-V": 5.3, "PBE0-D3(BJ)": 5.11, "r²SCAN-D4": 5.12, "B2GP-PLYP-D3(BJ)": 5.21}, {"member": "e⁻ + Hf(NMe2)2(OH)2 → Hf(NMe2)2(OH)⁻ + OH", "ωB97M-V": 5.5, "PBE0-D3(BJ)": 5.3, "r²SCAN-D4": 5.36, "B2GP-PLYP-D3(BJ)": 5.45}], "agreement": {"margin": 0.05, "all methods": {"on_each_member's_sign": {"agree": 3, "disagree": 0}, "on_each_pair's_order": {"agree": 3, "disagree": 0}}, "PBE0-D3(BJ) against ωB97M-V": {"on_each_member's_sign": {"agree": 3, "disagree": 0}, "on_each_pair's_order": {"agree": 3, "disagree": 0}, "mean_difference": -0.1, "mean_absolute_difference_as_percent_of_the_mean_size": 3.1, "mean_absolute_difference_in_changes_between_members_as_percent_of_their_mean_size": 34.5}, "r²SCAN-D4 against ωB97M-V": {"on_each_member's_sign": {"agree": 3, "disagree": 0}, "on_each_pair's_order": {"agree": 3, "disagree": 0}, "mean_difference": -0.0233, "mean_absolute_difference_as_percent_of_the_mean_size": 3.7, "mean_absolute_difference_in_changes_between_members_as_percent_of_their_mean_size": 51.2}, "B2GP-PLYP-D3(BJ) against ωB97M-V": {"on_each_member's_sign": {"agree": 3, "disagree": 0}, "on_each_pair's_order": {"agree": 3, "disagree": 0}, "mean_difference": 0.1, "mean_absolute_difference_as_percent_of_the_mean_size": 3.8, "mean_absolute_difference_in_changes_between_members_as_percent_of_their_mean_size": 63.1}}}]}